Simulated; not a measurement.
{"title": "Dissociative adsorption, on bare Re(0001): NH₃ dissociates at a bond to H", "sort": "dissociative adsorption", "process": "Steps of this sort occur in chemical vapour and atomic layer deposition. These molecules and this surface are one of many combinations that were calculated for comparison, and need not be a working process.", "equation": "NH₃ → NH₂* + H*", "notation": "A star marks what is bound to the surface.", "surface": "bare Re(0001)", "molecules": ["NH₃, ammonia"], "series": [{"series": "on several surfaces: NH₃ dissociates at a bond to H", "what_changes": "the surface", "here": "bare Re(0001)"}, {"series": "on bare Re(0001): HY dissociates at a bond to H", "what_changes": "the molecule HY", "here": "NH₃"}], "method": {"slab": "The slab was cut from the bulk crystal, with 4 atomic layers. The lowest 2 are held at the bulk's places. The cell has r²SCAN+rVV10's own lattice constants. For this record DFT relaxed all but the 32 held atoms of the slab's 64 (Re₆₄), in a periodic cell of 11.01 by 11.01 Å at 120° (1.05 nm²) that is 22.5 Å high.", "dft": "Plane-wave PAW DFT in our DFT code, with a cutoff of 510 eV (around which the plane waves fade out), a 3×3 mesh of k-points centred on Γ, Gaussian smearing of 0.2 eV and a dipole correction. Each gas is one molecule in a box, at the same cutoff. Structures were converged on r²SCAN+rVV10's own forces, to 0.03 eV/Å unless a doubt says otherwise, by our optimiser, in which a learned potential only chooses the next point. Each energy is then a single point with a search for lower electronic states, magnetic ones included. The values in rev-vdW-DF2 and RPBE are such single points on r²SCAN+rVV10's structures, and not those methods' own minima or saddles. RPBE has no dispersion term, so can put a state that dispersion binds, as it does a large adsorbed molecule, far too high.", "search": "Paths were searched with the potential PET-MAD (PET-MAD-S 1.6, learned from r²SCAN without spin), with D3(BJ) added. From 2 choices of reacting atoms it relaxed 203 poses with the bonds half made, tried to climb from 17 of them to saddles, and drove the bonds from 20 other starts, and found 35 paths, repeats included. The choices were of these sorts: over one Re atom; with the molecule's H brought to a Re atom bonded to nine Re, and its N to a Re atom bonded to nine Re. A second learned potential made 132 further searches for saddles and relaxed 200 poses of the adsorbed gas. The path that is given began as the second potential's proposal. 8 of the lowest paths were then tried in DFT. The record gives one that runs downhill from the gas if there is one, and otherwise the lowest, preferring those without side reactions. Each saddle has a negative curvature in DFT, and was followed down on both sides. A lower path, or another reaction altogether, may exist. Any barrier between the gas and the path's start wasn't searched for in DFT.", "zero_point_terms": "They are harmonic, from the vibrations of 6 atoms at and around the reacting bonds, with all the others held. Each is for r²SCAN+rVV10's own states, and needn't suit a method whose value is between others.", "warnings": "The optimiser's points go through the program's interface for dynamics, which can warn of a trajectory's energy whenever the search jumps to an unrelated structure. A real change of electronic state at a given structure shows against its single point, and is then listed as a doubt."}, "known_errors": ["This sort of step missed our check against measurements. Against 10 barriers from the gas to the dissociation of H₂, CH₄ and NH₃ on elemental metals, derived from experiments, r²SCAN+rVV10 was off by 0.34 eV on average (55% of their mean size), and too low in 9. Of 24 differences over 0.3 eV between those cases, r²SCAN+rVV10 had the right sign in 24, and was off by 0.26 eV (35%) on average. Most of the references are for a rigid face, where ours relaxes. That of H₂ on Ru is on the way in from the gas, where ours is a later saddle. No precursor was checked.", "In 97 random steps of this kind, searched with one potential, a second search with twice the tries found a path more than 0.1 eV lower, or one with no barrier, in 16, where barriers averaged 0.9 eV. Three slower ones hadn't ended, and neither search can find a mechanism that wasn't among its routes.", "On our structures, mostly of non-metals, VASP's single points repeated 133 of r²SCAN+rVV10's barriers to 0.008 eV on average (1% of their mean size), and 159 reaction energies to 0.012 eV (1%). A finer k-mesh moved such values by under 0.01 eV on average (under 1%), and by 0.17 eV at most.", "Energies are electronic ones, extrapolated to no smearing, with no zero-point, thermal or entropy terms and no spin–orbit coupling. They hold for this slab and coverage, and the slab's size wasn't varied for this case."], "reacting_bonds": {"site_and_mechanism": "with the molecule's H brought to a Re atom bonded to nine Re, and its N to a Re atom bonded to nine Re", "bonds_to_break": ["H66–N65"], "pairs_that_the_search_drew_together": ["H66–Re53", "N65–Re49"]}, "outcome": "One saddle was found on the path.", "values": [{"quantity": "barrier", "definition": "The energy of the saddle less that of the path's start.", "eV": {"r²SCAN+rVV10": 1.17, "rev-vdW-DF2": 1.16, "RPBE": 1.28}, "agreement": "The slab's 2 methods with dispersion span 0.01 eV, or 1% of r²SCAN+rVV10's value.", "zero_point_term_to_add_eV": {"r²SCAN+rVV10": -0.21}}, {"quantity": "saddle's energy from the gas", "definition": "The energy of the saddle less that of the reactants apart. It's negative where the saddle lies below the gas's level.", "eV": {"r²SCAN+rVV10": -0.06, "rev-vdW-DF2": 0.06, "RPBE": 0.67}, "agreement": "The slab's 2 methods with dispersion disagree on the sign, and span 0.12 eV. RPBE, without dispersion, has the opposite sign to r²SCAN+rVV10.", "zero_point_term_to_add_eV": {"r²SCAN+rVV10": -0.09}}, {"quantity": "reverse barrier", "definition": "The energy of the saddle less that of the path's end.", "eV": {"r²SCAN+rVV10": 1.61, "rev-vdW-DF2": 1.44, "RPBE": 1.36}, "agreement": "The slab's 2 methods with dispersion span 0.17 eV, or 11% of r²SCAN+rVV10's value.", "zero_point_term_to_add_eV": {"r²SCAN+rVV10": -0.06}}, {"quantity": "adsorption energy", "definition": "The energy of the path's start less that of the reactants apart. It's negative where the gas binds, before it reacts. Only places near the reacting sites were searched.", "eV": {"r²SCAN+rVV10": -1.23, "rev-vdW-DF2": -1.1, "RPBE": -0.61}, "agreement": "The slab's 2 methods with dispersion agree on the sign, and span 0.13 eV, or 11% of r²SCAN+rVV10's value. RPBE, without dispersion, has the same sign as r²SCAN+rVV10.", "zero_point_term_to_add_eV": {"r²SCAN+rVV10": 0.11}}, {"quantity": "reaction energy", "definition": "The energy of the path's end less that of the reactants apart. It's negative where the step releases energy. The product is the minimum in which this path ends, and may not be the lowest.", "eV": {"r²SCAN+rVV10": -1.67, "rev-vdW-DF2": -1.39, "RPBE": -0.69}, "agreement": "The slab's 2 methods with dispersion agree on the sign, and span 0.28 eV, or 17% of r²SCAN+rVV10's value. RPBE, without dispersion, has the same sign as r²SCAN+rVV10.", "zero_point_term_to_add_eV": {"r²SCAN+rVV10": -0.03}}, {"quantity": "reaction energy to the lowest product found", "definition": "The same equation's energy, to the lowest product of a separate search over sites and conformers, which a learned potential proposed and DFT relaxed. No path to that product was calculated. This case's series take this value. Its route or site, before it relaxed: with the molecule's H brought to a Re atom bonded to nine Re, and its N to a Re atom bonded to nine Re. In it N65 is bonded to H68, H67, Re49 and Re53; H66 is bonded to Re53, Re57 and Re58.", "eV": {"r²SCAN+rVV10": -1.72, "rev-vdW-DF2": -1.47, "RPBE": -0.83}, "agreement": "The slab's 2 methods with dispersion agree on the sign, and span 0.25 eV, or 15% of r²SCAN+rVV10's value. RPBE, without dispersion, has the same sign as r²SCAN+rVV10."}], "rate_constants": {"about": "log₁₀ of rates in s⁻¹ over one saddle at one site, by harmonic transition-state theory. Each takes its method's energies, and r²SCAN+rVV10's quantum vibrations of the atoms that the zero-point terms cover, with those under 50 cm⁻¹ raised to that. The spread is that of the methods with dispersion. It isn't the whole error, since tunnelling, other paths, anharmonic motion and the other atoms' entropy are left out. None is given where a barrier is too low for the theory, or from a molecule that the method binds by under 3kT. They haven't been checked against measurements, and aren't rates of growth or etching.", "tables": [{"of": "From the gas over the saddle. It's for a free site and an ideal gas at 1 Torr, and holds while adsorbed molecules mostly desorb again. None is given where they would mostly fill the site.", "rates": [{"celsius": 300, "log10_per_second": {"r²SCAN+rVV10": 3.7, "rev-vdW-DF2": 2.7, "RPBE": -2.6}, "spread_in_decades": 1.0}, {"celsius": 400, "log10_per_second": {"r²SCAN+rVV10": 3.6, "rev-vdW-DF2": 2.7, "RPBE": -1.8}, "spread_in_decades": 0.9}]}, {"of": "From the path's start over the saddle. The molecule can desorb instead, so this doesn't rank gases by how readily they react.", "rates": [{"celsius": 100, "log10_per_second": {"r²SCAN+rVV10": -0.6, "rev-vdW-DF2": -0.5, "RPBE": -2.1}, "spread_in_decades": 0.1}, {"celsius": 200, "log10_per_second": {"r²SCAN+rVV10": 2.2, "rev-vdW-DF2": 2.3, "RPBE": 1.0}, "spread_in_decades": 0.1}, {"celsius": 300, "log10_per_second": {"r²SCAN+rVV10": 4.0, "rev-vdW-DF2": 4.1, "RPBE": 3.0}, "spread_in_decades": 0.1}, {"celsius": 400, "log10_per_second": {"r²SCAN+rVV10": 5.3, "rev-vdW-DF2": 5.4, "RPBE": 4.5}, "spread_in_decades": 0.1}]}, {"of": "Backwards from the path's end over the saddle.", "rates": [{"celsius": 100, "log10_per_second": {"r²SCAN+rVV10": -7.7, "rev-vdW-DF2": -5.4, "RPBE": -4.3}, "spread_in_decades": 2.3}, {"celsius": 200, "log10_per_second": {"r²SCAN+rVV10": -3.2, "rev-vdW-DF2": -1.4, "RPBE": -0.5}, "spread_in_decades": 1.8}, {"celsius": 300, "log10_per_second": {"r²SCAN+rVV10": -0.2, "rev-vdW-DF2": 1.3, "RPBE": 2.0}, "spread_in_decades": 1.5}, {"celsius": 400, "log10_per_second": {"r²SCAN+rVV10": 1.9, "rev-vdW-DF2": 3.2, "RPBE": 3.8}, "spread_in_decades": 1.3}]}]}, "states": {"about": "All of these are r²SCAN+rVV10's, unless a key names another method. An atom's number is its place in the cell, and a bonded neighbour is any atom within about 1.3 times the sum of the covalent radii, which at a saddle can be a mere contact. Energies count from the surface before the step, with any arriving gas far away. An imaginary wavenumber is from DFT's curvature along a direction that the optimiser's model gave, so its size is a lower limit. Stiff vibrations are the harmonic ones above 1300 cm⁻¹, of the atoms around the reacting bonds alone. Where a molecule has no bound empty level, its LUMO is a state of its box. A d band's centre is taken from 10 eV below the Fermi level to 5 eV above. The dipole is the whole cell's, and is positive where its positive end is on top.", "in_order": [{"state": "the surface before the step", "is": "a minimum", "bonded_neighbours_Å": {"Re49": "9 Re at 2.62 to 2.75", "Re53": "9 Re at 2.62 to 2.75"}, "bader_charges_e": {"Re49": -0.08, "Re53": -0.08}, "work_function_eV": 5.12, "d_band_centres_from_the_fermi_level_eV": {"Re49": -0.62, "Re53": -0.62}, "dipole_e_Å": 0.11}, {"state": "the arriving gas", "is": "a molecule of NH₃", "lengths_Å": {"H66–N65": 1.01}, "stiff_vibrations_per_cm": [1669, 1671, 3472, 3592, 3593], "bonded_neighbours_Å": {"N65": "H67 1.01, H66 1.01, H68 1.01", "H66": "N65 1.01"}, "bader_charges_e": {"N65": -1.05, "H66": 0.35}, "homo_lumo_gap_eV": {"r²SCAN+rVV10": 6.23}}, {"state": "the path's start", "is": "a minimum", "energy_eV": -1.23, "lengths_Å": {"H66–N65": 1.02, "H66–Re53": 3.4, "N65–Re49": 2.26}, "stiff_vibrations_per_cm": [1631, 1632, 3418, 3538, 3539], "bonded_neighbours_Å": {"Re49": "N65 2.26, 9 Re at 2.69 to 2.77", "Re53": "9 Re at 2.61 to 2.78", "N65": "H67 1.02, H68 1.02, H66 1.02, Re49 2.26", "H66": "N65 1.02"}, "bader_charges_e": {"Re49": 0.14, "Re53": -0.1, "N65": -1.11, "H66": 0.4, "sum over the atoms from the gas": 0.1}, "work_function_eV": 4.28, "dipole_e_Å": 0.59}, {"state": "the saddle", "is": "a saddle", "energy_eV": -0.06, "lengths_Å": {"H66–N65": 1.41, "H66–Re53": 2.22, "N65–Re49": 2.16}, "imaginary_wavenumber_per_cm": 1313, "stiff_vibrations_per_cm": [1432, 1548, 3422, 3514], "bonded_neighbours_Å": {"Re49": "N65 2.16, 9 Re at 2.71 to 2.79", "Re53": "9 Re at 2.57 to 2.82", "N65": "H68 1.02, H67 1.02, Re49 2.16, Re52 2.54", "H66": "Re52 1.90"}, "bader_charges_e": {"Re49": 0.14, "Re53": -0.05, "N65": -1.13, "H66": 0.03, "sum over the atoms from the gas": -0.29}, "work_function_eV": 4.49, "dipole_e_Å": 0.47, "other_bonds_since_the_reactants": "Re52–N65 and Re52–H66 formed"}, {"state": "the path's end", "is": "a minimum", "energy_eV": -1.67, "lengths_Å": {"H66–N65": 2.61, "H66–Re53": 1.96, "N65–Re49": 2.14}, "stiff_vibrations_per_cm": [1587, 3351, 3477], "bonded_neighbours_Å": {"Re49": "N65 2.14, 9 Re at 2.69 to 2.85", "Re53": "H66 1.96, 9 Re at 2.59 to 2.85", "N65": "H67 1.02, H68 1.02, Re49 2.14, Re52 2.16", "H66": "Re56 1.91, Re52 1.92, Re53 1.96"}, "bader_charges_e": {"Re49": 0.17, "Re53": 0.03, "N65": -1.24, "H66": -0.39, "sum over the atoms from the gas": -0.85}, "work_function_eV": 4.62, "dipole_e_Å": 0.4, "other_bonds_since_the_reactants": "Re52–N65, Re52–H66 and Re56–H66 formed"}]}, "structures": {"about": "Positions in Å of the reacting groups and the atoms that hold them, with the vacuum along +z. The slab is periodic in its plane, so two bonded atoms may be printed a cell apart. The minima and saddles are r²SCAN+rVV10's.", "the path's start": "Re49 1.38 0.79 12.71; Re52 2.76 -1.61 12.60; Re53 4.14 0.80 12.60; Re56 5.50 -1.59 12.61; N65 1.39 0.79 14.97; H66 2.19 0.28 15.33; H67 1.43 1.73 15.34; H68 0.55 0.35 15.34", "the saddle": "Re49 1.40 0.78 12.78; Re52 2.73 -1.60 12.63; Re53 4.16 0.83 12.57; Re56 5.51 -1.59 12.62; N65 2.23 -0.06 14.58; H66 3.44 -0.61 14.09; H67 2.72 0.60 15.19; H68 1.69 -0.69 15.16", "the path's end": "Re49 1.38 0.85 12.71; Re52 2.75 -1.62 12.73; Re53 4.17 0.85 12.61; Re56 5.54 -1.61 12.61; N65 1.67 -0.57 14.28; H66 4.19 -0.78 13.69; H67 2.30 -0.22 14.99; H68 0.88 -0.98 14.80"}, "run_times": ["search for the step's paths with the learned potential PET-MAD and D3(BJ) (68 atoms): 1,175 s on 16 vCPUs (AMD EPYC).", "first guesses at the step's saddles with the learned potential PET-MAD and D3(BJ) (68 atoms): 226 s on 16 vCPUs (AMD EPYC).", "searches for saddles and their ends with a learned potential, and not DFT, 3 runs (68 atoms): 4 to 62 s each on one shared H100.", "turning groups about their bonds, with no energies: 2 s on 4 vCPUs (AMD EPYC).", "relaxations with a learned potential, and not DFT, 2 runs (68 atoms): 17 to 34 s each on one shared H100.", "checks of the proposed structures with the learned potential PET-MAD and D3(BJ), 2 runs (68 atoms): 23 to 43 s each on 8 vCPUs (AMD EPYC, Intel Xeon).", "r²SCAN+rVV10 relaxation in our DFT code, with the learned potential PET-MAD choosing the steps, 7 runs (64 to 68 atoms): 88 to 277 s each on 16 vCPUs (AMD EPYC, Intel Xeon).", "r²SCAN+rVV10 single point in our DFT code, with a search for lower electronic states, 10 runs (64 to 68 atoms): 383 to 1,287 s each on 16 vCPUs (AMD EPYC, AMD EPYC 9755, Intel Xeon).", "r²SCAN+rVV10 relaxation of a molecule in our DFT code, with the learned potential PET-MAD choosing the steps (4 atoms): 14 s on 8 vCPUs (AMD EPYC).", "r²SCAN+rVV10 single point of a molecule in our DFT code, with a search for lower electronic states (4 atoms): 14 s on 8 vCPUs (AMD EPYC).", "r²SCAN+rVV10 search for saddles and their ends in our DFT code, with the learned potential PET-MAD choosing the steps (68 atoms): 2,726 s on 16 vCPUs (AMD EPYC).", "search for the lowest product with the learned potential PET-MAD and D3(BJ) (68 atoms): 286 s on 16 vCPUs (AMD EPYC).", "rev-vdW-DF2 single point in our DFT code, with a search for lower electronic states, 2 runs (64 to 68 atoms): 553 to 697 s each on 16 vCPUs (Intel Xeon).", "RPBE single point in our DFT code, with a search for lower electronic states, 2 runs (64 to 68 atoms): 315 to 1,231 s each on 16 vCPUs (Intel Xeon).", "rev-vdW-DF2 single point of a molecule in our DFT code, with a search for lower electronic states (4 atoms): 11 s on 8 vCPUs (AMD EPYC).", "RPBE single point of a molecule in our DFT code, with a search for lower electronic states (4 atoms): 7 s on 8 vCPUs (AMD EPYC).", "rev-vdW-DF2 single points on 3 structures in our DFT code, with a search for lower electronic states (68 atoms): 728 s on 16 vCPUs (AMD EPYC).", "RPBE single points on 3 structures in our DFT code, with a search for lower electronic states (68 atoms): 1,066 s on 16 vCPUs (Intel Xeon).", "r²SCAN+rVV10 force constants by finite differences in our DFT code, 4 runs (64 to 68 atoms): 886 to 1,388 s each on 16 vCPUs (Intel Xeon).", "r²SCAN+rVV10 force constants by finite differences in our DFT code (4 atoms): 47 s on 8 vCPUs (AMD EPYC)."]}